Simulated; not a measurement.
{"formula": "Ta5VC6", "space_group": "C2/m", "property": "altermagnetism and spin splitting", "method": {"name": "r²SCAN", "program": "dft", "known_error": "Its classing of a given order agreed with a second analysis for all 137 antiferromagnets in our tests, so it is as sure as the calculated order and structure."}, "notes": ["The values leave out spin–orbit coupling.", "The remaining notes are on the crystal's structure and ground state.", "r²SCAN can give a metal moments that are too large, or that the real one lacks, and can choose the wrong order."], "structure": {"cell": {"a": 5.424, "b": 9.405, "c": 5.418, "beta": 109.38}, "sites": [["Ta", "2a", 0, 0, 0], ["Ta", "4g", 0, 0.337, 0], ["Ta", "4h", 0, 0.1658, 0.5], ["V", "2d", 0, 0.5, 0.5], ["C", "4i", 0.2518, 0, 0.7478], ["C", "8j", 0.2488, 0.3339, 0.7489]], "relaxed_in": "r²SCAN", "starting_structure": "a calculated one from the Alexandria database"}, "values": {"is_altermagnet": false, "largest_spin_moment_within_a_sphere_μB": 1.09}, "ground_state": {"method": "r²SCAN", "program": "dft", "energy_above_hull_meV_per_atom": 19, "magnetic_order": "antiferromagnetic"}, "notes_on_the_results": {"notes": ["In the calculated order, spins are opposed in 3/4 of the V–V pairs at 5.42 Å and in none at 6.27 Å. The real crystal's pattern can be another.", "It isn't an altermagnet, since a translation takes one spin's atoms to the other's, which makes the two spins' bands the same at every k-point. None of the orders that were searched is one."]}}